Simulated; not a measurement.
{"formula": "SrMg2ZnF8", "space_group": "Cmmm", "property": "band gap", "method": {"name": "HSE06, without phonons or spin–orbit coupling, but for the values that name the coupling", "program": "dft"}, "notes": ["Coordinates of k are in the reciprocal axes of the conventional cell."], "values": {"band_gap_eV": 7.98, "gap_type": "indirect", "valence_top_at": "zone-boundary point k = (0, 0, 0.5)", "conduction_bottom_at": "Γ", "least_direct_gap_eV": 8.17, "least_direct_gap_at": "Γ", "band_gap_with_spin_orbit_eV": 7.98}, "structure": {"cell": {"a": 6.798, "b": 7.033, "c": 6.505}, "sites": [["Sr", "2a", 0, 0, 0], ["Mg", "4l", 0, 0.5, 0.2646], ["Zn", "2d", 0, 0, 0.5], ["F", "4i", 0, 0.3326, 0], ["F", "4j", 0, 0.3049, 0.5], ["F", "8o", 0.2128, 0, 0.2849]], "relaxed_in": "r²SCAN", "starting_structure": "a calculated one from the Alexandria database"}, "ground_state": {"method": "r²SCAN", "program": "dft", "energy_above_hull_meV_per_atom": 92, "band_gap_eV": 6.28, "magnetic_order": "none"}, "notes_on_the_results": {"notes": ["Spin–orbit coupling doesn't change the gap in r²SCAN on this structure, and so is taken not to change HSE06's."], "on_the_method": {"known_error": "In our tests on 19 halides to which it gave over 6 eV, HSE06 was 2 eV narrower than the measured gap on average."}}, "run_times": {"this_property": ["HSE06 single point with band energies (12 atoms, 32 k-points, bands at 1 k-point): 12 s on 16 vCPUs (AMD EPYC).", "r²SCAN+SOC single point with band energies (12 atoms, 72 k-points, with a search for the band edges over many further k-points): 12 s on 16 vCPUs (AMD EPYC).", "Together these used 6.4 vCPU-minutes.", "Of these, the runs added for a study of the band edges with spin–orbit coupling (methods run: r²SCAN+SOC) used 3.2 vCPU-minutes.", "A calculation may also rest on runs that weren't added for it."]}}